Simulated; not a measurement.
{"formula": "BaPt2As2", "space_group": "P2_1/m", "property": "plasma frequency and Fermi velocity", "method": {"name": "r²SCAN", "program": "The DFT code and BoltzTraP2 26.3.1", "known_error": "In our tests on 28 metals, its plasma frequencies missed the measured ones by 13% in the median and were mostly too high, most of all in the magnets Fe and FeSn, at 1.7 and 2.6 times the measured."}, "notes": ["BoltzTraP2 interpolated the bands from 1901 irreducible k-points. The sums over the Fermi surface are at 300 K, without spin–orbit coupling. The plasma frequency is Drude's, unscreened. All electrons are taken to have one mean free path λ, which isn't calculated. Correlations that make electrons heavier are left out."], "caution": "The crystal's structure or ground state is in some doubt; see the notes after the results.", "values": {"plasma_frequency_eV": 3.95, "rms_fermi_velocity_1e5_m_per_s": 4.84, "resistivity_times_mean_free_path_1e-16_ohm_m2": 17.0, "lowest_plasma_frequency_eV": 2.25, "highest_plasma_frequency_eV": 4.69, "resistivity_times_mean_free_path_along_best_axis_1e-16_ohm_m2": 12.2, "resistivity_times_mean_free_path_along_worst_axis_1e-16_ohm_m2": 51.8}, "structure": {"cell": {"a": 4.633, "b": 4.554, "c": 10.035, "beta": 90.28}, "sites": [["Ba", "2e", 0.2455, 0.25, 0.2481], ["Pt", "2e", 0.2502, 0.25, 0.8901], ["Pt", "2e", 0.6973, 0.25, 0.4948], ["As", "2e", 0.2234, 0.25, 0.6219], ["As", "2e", 0.7505, 0.25, -0.0012]], "relaxed_in": "r²SCAN", "starting_structure": "a calculated one from the Alexandria database"}, "ground_state": {"method": "r²SCAN", "program": "dft", "energy_above_hull_meV_per_atom": 63, "magnetic_order": "none"}, "notes_on_the_results": {"notes": ["The plasma frequency is 4.69 eV along b, 4.43 at 3° from the normal to the bc plane and 2.25 at 3° from c, with a root mean square of 3.95. On their own k-mesh, these sums have 0.54 states per eV and atom at the Fermi level.", "The resistivity times λ is 12.2 × 10⁻¹⁶ Ω m² along b, 13.3 at 4° from the normal to the bc plane and 51.8 at 4° from c, with a harmonic mean of 17.0.", "The remaining notes are on the crystal's structure and ground state.", "Another structure of this formula, one built by analogy with a form of BaPd₂As₂, in space group I4/mmm, lies 8 meV per atom below the crystal."]}, "run_times": {"this_property": ["r²SCAN single point with band energies, 8 runs (10 atoms, 200 k-points): from 14 s (bands at 105 k-points) to 35 s (bands at 951 k-points) on 16 vCPUs (AMD EPYC), summing to 3.4 min.", "BoltzTraP2, band interpolation and Boltzmann transport, 4 runs (10 atoms, 5 bands): from 4 s (105 irreducible k-points) to 18 s (1,901 irreducible k-points) on 4 vCPUs (AMD EPYC), summing to 33 s.", "Together these used 56 vCPU-minutes."]}}